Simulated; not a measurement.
{"formula": "Ba2RhCuGa6", "space_group": "R-3m", "property": "Bader charges", "method": {"name": "r²SCAN, with Bader's analysis of the density", "program": "our DFT code", "known_error": "In our tests on over 100 crystals, our DFT code's and VASP's mean charges of an element differed by 0.01 e in the median, and by about 0.3 e at most, in perchlorates, where our DFT code's match a calculation with all the electrons."}, "notes": ["A Bader charge is not an oxidation state: in a salt it's usually smaller, and in an alloy it also counts how the atoms share the space.", "Our own script averages the atoms' charges, and gives any maximum of the density on a bond between two like atoms of a non-metal or metalloid to those atoms.", "Electrons between the atoms, as in an electride, count as an atom's unless the density has a maximum there."], "values": {"mean_charges_e": {"Ba": 1.21, "Rh": -0.99, "Cu": -0.46, "Ga": -0.16}, "mean_basin_volumes_Å3": {"Ba": 27.7, "Rh": 21.8, "Cu": 18.9, "Ga": 20.6}}, "structure": {"cell": {"a": 6.575, "c": 17.619}, "sites": [["Ba", "6c", 0, 0, 0.2051], ["Rh", "3a", 0, 0, 0], ["Cu", "3b", 0, 0, 0.5], ["Ga", "18h", 0.1331, 0.8669, 0.6152]], "relaxed_in": "r²SCAN", "starting_structure": "a calculated one from the Alexandria database"}, "ground_state": {"method": "r²SCAN", "program": "our DFT code", "energy_above_hull_meV_per_atom": 66, "magnetic_order": "none"}, "notes_on_the_results": {"notes": ["The remaining notes are on the crystal's structure and ground state.", "The crystal's relaxation began in space group C2/m with 10 atoms in the primitive cell, and ended within 0.03 Å of the higher symmetry of space group R-3m."]}, "run_times": {"this_property": ["Our DFT code, r²SCAN single point with Bader charges (10 atoms, 400 k-points): 12 s on 16 vCPUs (AMD EPYC)."]}}